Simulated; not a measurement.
{"formula": "La6Ag2N", "space_group": "P2_1/c", "property": "electric field gradients and quadrupole couplings", "method": {"name": "r²SCAN", "program": "dft", "known_error": "In our tests on 74 crystals, none a known magnet or with a U, 83 quadrupole couplings lay typically 10% from the measured ones, but small ones can be far off, and in four salts with nearly degenerate d orbitals Fe's Mössbauer splittings were mostly 1.6 to 3 times too large."}, "notes": ["The gradients are for atoms at rest. Vzz is the tensor's principal value of largest size. A coupling is the size of eQVzz/h, for the isotope's tabulated quadrupole moment Q (Stone, IAEA, INDC(NDS)-0833, 2021). A site's number counts its element's sites in the structure's order.", "At La1, La2, La3 and Ag, a coarser mesh of k-points may change the gradient by up to a quarter, or by 0.04 × 10²¹ V/m² where it is small.", "The gradients are those of the magnetic state, whose order, uneven filling of the orbitals or slight distortion can give a site a gradient or an asymmetry that the structure's symmetry forbids. Where it makes a site's atoms differ, the largest is given. An NQR line leaves out the hyperfine field of that order, which would split it."], "caution": "Some of these results are doubtful; see the notes after them.", "values": {"sites": {"La1": {"Vzz_1e21_V_per_m2": -10.3, "asymmetry": 0.61, "isotope": "139La", "quadrupole_coupling_size_MHz": 51.4, "highest_NQR_line_MHz": 10.6}, "La2": {"Vzz_1e21_V_per_m2": -14.4, "asymmetry": 0.89, "isotope": "139La", "quadrupole_coupling_size_MHz": 71.8, "highest_NQR_line_MHz": 14.1}, "La3": {"Vzz_1e21_V_per_m2": -9.79, "asymmetry": 0.82, "isotope": "139La", "quadrupole_coupling_size_MHz": 48.8, "highest_NQR_line_MHz": 9.7}, "Ag": {"Vzz_1e21_V_per_m2": 8.16, "asymmetry": 0.25}, "N": {"Vzz_1e21_V_per_m2": 0.72, "asymmetry": 0.91, "Vzz_axis": "towards a neighbouring La", "isotope": "14N", "quadrupole_coupling_size_MHz": 0.356, "highest_NQR_line_MHz": 0.348}}}, "structure": {"cell": {"a": 6.868, "b": 7.482, "c": 12.57, "beta": 122.74}, "sites": [["La", "4e", 0.1161, 0.0219, 0.2361], ["La", "4e", 0.2245, 0.7095, 0.0518], ["La", "4e", 0.3597, 0.1797, 0.0502], ["Ag", "4e", 0.306, 0.0902, 0.7451], ["N", "2a", 0, 0, 0]], "relaxed_in": "r²SCAN", "starting_structure": "a calculated one from the Alexandria database"}, "ground_state": {"method": "r²SCAN", "program": "dft", "energy_above_hull_meV_per_atom": 29, "magnetic_order": "ferromagnetic", "kind_of_order_is_decided_in_this_method": false}, "notes_on_the_results": {"notes": ["By Löwdin's projections, N's p orbital along the axis of Vzz holds 1.35 electrons, and the two across it 1.36 each on average. These counts move charge from anions to cations, so they compare only between sites with like neighbours, and to about 0.03 electron. In our tests an imbalance of under 0.2 electron followed the gradient poorly.", "Where the asymmetry is near 1, Vzz's sign and axis say little.", "The remaining notes are on the crystal's structure and ground state.", "The magnetic order is undecided, since a rougher run with opposed spins, which are slight within the atomic spheres, ended near or below parallel spins and wasn't followed up. DFT often gives a metal weak moments that the real one lacks, so this one's may not be real."]}, "run_times": {"this_property": ["r²SCAN single point with electric field gradients, 2 runs (18 atoms, spin-polarised): 2.7 min (350 k-points) and 2.7 min (168 k-points) on 16 vCPUs.", "r²SCAN single point (18 atoms, 168 k-points, spin-polarised): 3.0 min on 16 vCPUs (Intel Xeon).", "Together these used 2.2 vCPU-hours."]}}